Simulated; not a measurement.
{"formula": "BaAg2SnSe2S2", "space_group": "C2", "property": "surface energy and band edges", "of": {"face": "(1 0 -1)", "termination": "SeS, with Ag at 1.32 Å beneath it as cut"}, "method": {"name": "r²SCAN+rVV10 on a slab, with HSE06 for the band edges that are marked so", "program": "dft", "known_error": "In our tests on ten faces, ionisation energies were on average 0.4 eV off in HSE06 and 0.8 in r²SCAN, and up to 1.1 and 1.7 too low (MgO), and seven faces' affinities 0.3 and 0.4 eV off on average, and up to 0.9 and 1.2; the surface energy is untested."}, "notes": ["The cut breaks 3.3 Ag–S (2.47 Å), 3.3 Ag–Se (2.58 Å), 3.3 Ba–S (3.31 Å) and 3.3 Ba–Se (3.37 Å) bonds per nm², for the two new faces together.", "The slab is bare and stoichiometric. A learned potential (PET-OMat) chose its cut and starting positions, from which r²SCAN+rVV10 relaxed it, with its middle held. A reconstruction may have been missed.", "The values leave out spin–orbit coupling.", "The remaining notes are on the crystal's structure and ground state.", "r²SCAN+rVV10 puts Cu's and Ag's filled d levels too high, so such a compound's gap is typically 0.6 to 1.1 eV too narrow, and can close."], "caution": "Some of these results are doubtful; see the notes after them.", "structure": {"cell": {"a": 10.749, "b": 7.295, "c": 7, "beta": 130.13}, "sites": [["Ag", "4c", 0.183, 0, 0.1677], ["Ba", "2a", 0, 0.4966, 0], ["Sn", "2b", 0, 0.0166, 0.5], ["Se", "4c", 0.1719, 0.8072, 0.465], ["S", "4c", 0.1713, 0.2009, 0.8723]], "relaxed_in": "r²SCAN+rVV10", "starting_structure": "a calculated one from the Open Quantum Materials Database", "slab": {"atoms": 48, "thickness_A": 21.0, "surface_cell": {"a": 7.29, "b": 8.22, "gamma": 90.0}}}, "values": {"surface_energy_J_per_m2": 0.51, "ionisation_energy_eV": 4.74, "electron_affinity_eV": 4.21, "ionisation_energy_hse06_eV": 5.07, "electron_affinity_hse06_eV": 4.0, "gap_at_face_eV": 0.54, "tensile_surface_stress_averaged_over_directions_N_per_m": 1.3, "outer_atoms_move_out_from_slab_middle_A": {"S": -0.02, "Se": 0.06}}, "ground_state": {"method": "r²SCAN+rVV10", "program": "dft", "energy_above_hull_meV_per_atom": 4, "magnetic_order": "none"}, "notes_on_the_results": {"notes": ["Relaxing moves Ag atoms by up to 1.3 Å, so the values are of a face that has rearranged, and may no longer end as it was cut."]}, "run_times": {"this_property": ["The learned potential PET-OMat, first guess at the structure, which DFT may not use (8 atoms): 12 s on 4 vCPUs (AMD EPYC).", "The learned potential PET-OMat, screening and relaxations of candidate slabs, 5 runs (at most 128 atoms): from 43 s (1 face) to 3.8 min (12 faces) on 16 vCPUs (AMD EPYC), summing to 8.3 min.", "r²SCAN+rVV10 single point, 21 runs: from 17 s (32 atoms, 6 k-points, cell with vacuum) to 8.6 min (96 atoms, 27 k-points, cell with vacuum) on 16 vCPUs, summing to 43 min.", "r²SCAN+rVV10 single point, 5 runs: from 24 s (8 atoms, 160 k-points) to 41 s (8 atoms, 200 k-points) on 4 vCPUs (AMD EPYC), summing to 2.9 min.", "r²SCAN+rVV10 relaxation in a fixed cell, 9 runs (cell with vacuum): from 38 s (24 atoms, 16 k-points, 6 steps) to 7.8 min (96 atoms, 12 k-points, 9 steps) on 16 vCPUs (AMD EPYC), summing to 22 min.", "r²SCAN+rVV10 single point with band energies, 3 runs (cell with vacuum): from 74 s (40 atoms, 20 k-points, bands at 16 k-points) to 2.0 min (48 atoms, 15 k-points, bands at 17 k-points) on 16 vCPUs (AMD EPYC), summing to 4.8 min.", "r²SCAN+rVV10 single point with band energies, 2 runs (8 atoms, bands at 1 k-point): 16 s (80 k-points) and 19 s (100 k-points) on 4 vCPUs (AMD EPYC).", "HSE06 single point with band energies (8 atoms, 80 k-points, bands at 1 k-point): 39 s on 16 vCPUs (AMD EPYC).", "HSE06 single point, 4 runs (cell with vacuum): from 78 s (24 atoms, 9 k-points) to 8.7 min (64 atoms, 4 k-points) on 16 vCPUs (AMD EPYC), summing to 14 min.", "Together these used 25 vCPU-hours.", "These runs were for 6 cuts of its faces together."]}}